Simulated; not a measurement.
{"formula": "SrVTeO6", "space_group": "P312", "property": "refractive index and optical absorption", "method": {"name": "r²SCAN by independent particles, moved to HSE06's gap, without excitons, local fields, phonons or spin–orbit coupling", "program": "dft", "known_error": "We have no test on magnets, and in our tests on 54 other crystals with direct gaps over 1.2 eV, it missed the refractive index measured below the gap by 3% on average."}, "notes": ["The onsets share the error of HSE06's gap. In our tests on seven magnetic oxides of Ti or V, HSE06's gap was 0.9 to 2.2 eV wider than the measured one.", "The remaining notes are on the crystal's structure and ground state.", "r²SCAN can choose the wrong magnetic order, or give one to a crystal that really has none."], "caution": "Some of these results are doubtful; see the notes after them.", "structure": {"cell": {"a": 5.165, "c": 5.351}, "sites": [["Sr", "1a", 0, 0, 0], ["V", "1d", "1/3", "2/3", 0.5], ["Te", "1f", "2/3", "1/3", 0.5], ["O", "6l", 0.388, 0.0004, 0.7026]], "relaxed_in": "r²SCAN", "starting_structure": "a calculated one, made by putting other elements into a structure from the Materials Project or the Crystallography Open Database and relaxing it with the learned potential PET-OMat"}, "values": {"refractive_index_at_long_wavelengths": 1.92, "electronic_permittivity": 3.67, "refractive_index_at_589_nm": 1.97, "refractive_index_at_589_nm_by_polarisation": {"across c": 2.02, "along c": 1.86}, "birefringence_at_long_wavelengths": 0.134, "birefringence_at_589_nm": 0.169, "abbe_number": 21, "onset_of_direct_absorption_at_1_per_μm_eV": 3.06, "onset_above_band_gap_eV": 0.06, "onset_of_direct_absorption_at_10_per_μm_eV": 4.51, "direct_absorption_at_589_nm_per_μm": 0, "efficiency_of_an_ideal_solar_cell_0.5_μm_thick_by_direct_absorption_percent": 3.2}, "ground_state": {"method": "r²SCAN", "program": "dft", "energy_above_hull_meV_per_atom": 22, "magnetic_order": "antiferromagnetic"}, "notes_on_the_results": {"notes": ["Every transition is moved up by 2.15 eV, which makes the least direct gap 3.06 eV, as in HSE06. The band gap in HSE06 is 3.00 eV, and without phonons nothing is absorbed between the two.", "The transition across r²SCAN's least direct gap is forbidden or nearly so: its Kane energy 2|p|²/m is under 0.01 eV. No transition at that point up to 3.0 eV higher has a mean Kane energy of 1 eV.", "Some polarisation reaches 1 per μm at 3.06 eV, but from 4.87 to 5.22 eV none does, and only at 5.32 eV do they all. By axis, it is first reached at 3.06 eV across c and 5.32 eV along c. In between, the strongest absorption falls back to 0.00 per μm, at 5.00 eV.", "Up to 10 eV, the mean ε₂, smoothed, has 6 peaks, of which the lowest in energy and the most prominent are 0.70 at 3.3 eV, 1.1 at 4.6 eV, 3.4 at 6.2 eV and 5.0 at 8.7 eV.", "Sunlight (AM1.5G) offers 1.9 mA/cm² above the band gap of 3.00 eV, of which a film 500 nm thick on a mirror, with no reflection at its front, absorbs 1.3 by direct transitions. With only the radiative loss of a perfect absorber with that gap, a film's efficiency would be 3.2%. That is as uncertain as the absorption near the edge.", "The shift exceeds the gap that it corrects, so the strength of the absorption near the edge is uncertain. Where that absorption is strong, the index is uncertain too, even at long wavelengths. In a magnet one shift for all transitions is crude, and those within an ion's own shell, which colour many such crystals, are missing. Its magnetic order, with its orbitals, has less symmetry than the given structure, and so adds to any difference between polarisations. Domains, or warmth, would average that part out. If p, d or f levels of Te form a band edge, spin–orbit coupling mixes them, which can brighten a weak or forbidden transition, though not one that parity forbids, and can shrink the spread between polarisations.", "The order of its spins splits polarisations that the given structure makes alike, so the spread of the onsets is unsure, and the birefringence may owe something to that order.", "A weaker band lies below the main absorption, and the onset at 1 per μm may be either's.", "The remaining notes are on the crystal's structure and ground state.", "Without a U, the gap in r²SCAN of a compound with moments on an open d shell can be several times too narrow."]}, "run_times": {"this_property": ["HSE06 single point with band energies (18 atoms, 36 k-points, bands at 5 k-points, spin-polarised): 86 s on 16 vCPUs (AMD EPYC).", "r²SCAN single point with independent-particle optics, 2 runs (18 atoms, 256 k-points, spin-polarised): 58 s (1 k-point for the optics, 44 empty bands) and 17 min (74 empty bands) on 16 vCPUs (AMD EPYC).", "Together these used 5.2 vCPU-hours."]}}